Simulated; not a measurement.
{"formula": "Ti5VC3", "space_group": "C2/m", "property": "surface energy and work function", "of": {"face": "(0 0 1)", "termination": "half a plane of C, with Ti at 0.95 Å, Ti2C at 1.14 Å and V at 1.40 Å beneath it as cut"}, "method": {"name": "r²SCAN on a slab", "program": "dft", "known_error": "In our r²SCAN tests, work functions were 0.2 eV too low on average and up to 0.7 (37 faces of 16 crystals), and five elements' mean surface energies within 21% of measurement; compounds' are untested."}, "notes": ["The surface stress is rough: in our test on one face of a metal, it went from 0.8 to 1.9 N/m with the mesh and the thickness.", "The cut leaves half of one plane on each side, and a face that ends in a whole plane can have very different values.", "The cut breaks 27.2 Ti–Ti (2.78 to 3.49 Å), 18.1 Ti–V (2.96 to 3.17 Å), 12.1 Ti–C (2.10 to 2.12 Å) and 3.0 V–C (2.07 Å) bonds per nm², for the two new faces together.", "The slab is bare and stoichiometric. A learned potential (PET-OMat) chose its cut and starting positions, from which r²SCAN relaxed it. A reconstruction may have been missed, and no other thickness was tried."], "structure": {"cell": {"a": 9.318, "b": 7.111, "c": 7.593, "beta": 114.23}, "sites": [["Ti", "4g", 0, 0.2978, 0], ["Ti", "4i", 0.232, 0, 0.0309], ["Ti", "4i", 0.4369, 0, 0.6369], ["Ti", "8j", 0.1684, 0.2022, 0.6648], ["V", "4i", 0.0955, 0, 0.2973], ["C", "2a", 0, 0, 0], ["C", "2c", 0, 0, 0.5], ["C", "4i", 0.3264, 0, 0.334], ["C", "4i", 0.3336, 0, 0.8327]], "relaxed_in": "r²SCAN", "starting_structure": "a calculated one from the Alexandria database", "slab": {"atoms": 72, "thickness_A": 13.8, "surface_cell": {"a": 5.86, "b": 11.64, "gamma": 103.8}}}, "values": {"surface_energy_J_per_m2": 2.73, "work_function_eV": 4.2, "tensile_surface_stress_averaged_over_directions_N_per_m": 1.1, "outer_atoms_move_out_from_slab_middle_A": {"C": -0.4}}, "ground_state": {"method": "r²SCAN", "program": "dft", "energy_above_hull_meV_per_atom": 58, "magnetic_order": "none"}, "notes_on_the_results": {"notes": ["Another cut of this face gives 2.74 J/m², as the mean of its two sides."]}, "run_times": {"this_property": ["The learned potential PET-OMat, first guess at the structure, which DFT may not use (18 atoms): 9 s on 4 vCPUs (AMD EPYC).", "The learned potential PET-OMat, screening and relaxations of candidate slabs, 4 runs: from 82 s (at most 112 atoms, 1 face) to 15 min (at most 112 atoms, 13 faces) on 16 vCPUs, summing to 21 min.", "r²SCAN relaxation in a fixed cell, 4 runs (cell with vacuum): from 37 s (36 atoms, 49 k-points, 5 steps) to 3.3 min (72 atoms, 28 k-points, 6 steps) on 16 vCPUs, summing to 6.9 min.", "r²SCAN single point, 8 runs: from 43 s (18 atoms, 912 k-points) to 2.7 min (72 atoms, 50 k-points, cell with vacuum) on 16 vCPUs, summing to 12 min.", "Together these used 11 vCPU-hours.", "These runs were for 4 cuts of its faces together."]}}